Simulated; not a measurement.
{"formula": "Tl2Cu2UTe4", "space_group": "C2/m", "property": "relaxed structure and formation energy", "method": {"name": "r²SCAN+rVV10", "program": "dft", "known_error": "On compounds of Pa to Cm in our tests, with or without rVV10, it missed over 50 measured formation enthalpies by 0.07 to 0.08 eV per atom and 147 volumes by 2.2% on average. Its competing phases and elements may have used any of our builds. Put on one zero, their energies agreed within 0.13 meV per atom in nine of ten, but about one magnetic run in fifty ended in another state."}, "notes": ["A learned potential took the relaxation's first steps, and DFT finished it. No distortion of lower symmetry was looked for, except any that an order of spins or orbitals brings, so the crystal may be unstable against one.", "The values with spin–orbit coupling rest on a further run, with no atom moved and the spins started along c. All the others leave it out. With Pa to Cm we haven't tested the coupling's effect on the formation energy against measurement, and it can differ much between functionals and between programs.", "The hull is built from a list of measured and predicted phases of these elements, in the same method. Most of those were relaxed by a learned potential and then loosely by DFT, which in a few left the potential's cell as it was.", "In our tests the cohesive energies of 22 transition metals missed by 0.4 eV per atom on average, and a compound carries its elements' errors in proportion.", "In our tests the cohesive energies of Th to Cm missed by up to 1 eV per atom.", "Without spin–orbit coupling, which lowers free atoms of Tl, Pb, Bi and Po, the cohesive energy is too high.", "The states at the Fermi level are averaged over about 0.1 eV.", "A label such as Te1 counts that element's sites, in the structure's order.", "The formation energy is relative to hcp Tl, fcc Cu, α-U and trigonal Te.", "Our list of phases has no other structure of this formula, so none was compared.", "A partly filled 5f shell has several states in r²SCAN, and a calculation can end in one that is up to 0.1 eV per atom above the lowest, with another gap and another ranking of the magnetic orders. In our tests, r²SCAN's volumes for metals with moments on uranium ran from 4% too small to 7% too large.", "The moments on uranium are the spins alone, without the orbital moment, which opposes the spin and is usually as large or larger. The real moments on uranium, and their order, may be quite different, and in many such metals they vanish.", "Uranium has no stable isotope, so this crystal is radioactive.", "r²SCAN+rVV10 can give a metal moments that are too large, or that the real one lacks, and can choose the wrong order."], "caution": "Some of these results are doubtful; see the notes after them.", "values": {"formation_energy_eV_per_atom": -0.504, "energy_above_hull_meV_per_atom": 7, "cohesive_energy_eV_per_atom": 3.73, "band_gap_eV": 0.0, "states_at_fermi_level_per_eV_per_atom": 0.26, "unenhanced_sommerfeld_coefficient_mJ_per_K2_per_mol_of_atoms": 0.62, "density_g_per_cm3": 8.15, "volume_Å3_per_atom": 29.08, "magnetic_order": "antiferromagnetic", "kind_of_order_is_decided_in_this_method": true, "net_moment_μB_per_formula_unit": 0.0, "formation_energy_with_spin_orbit_eV_per_atom": -0.472, "band_gap_with_spin_orbit_eV": 0.0, "states_at_fermi_level_with_spin_orbit_per_eV_per_atom": 0.27, "dimensions_of_bonding": 3, "is_polar": false, "nearest_neighbours_Å": {"Cu–Te": 2.63, "U–Te": 3.05, "Tl–Te": 3.4}, "neighbours": {"Tl": "7 Te at 3.40 to 3.67 Å", "Cu": "4 Te (1 at 2.63, 2 at 2.65 and 1 at 2.66 Å) and 2 Cu at 2.88 Å [CuTe₄ tetrahedron, angles 101 to 114°]", "U": "6 Te (2 at 3.05 and 4 at 3.06 Å) [UTe₆ octahedron]", "Te1": "3 Cu (2 at 2.65 and 1 at 2.66 Å), 1 U at 3.05 Å and 3 Tl (2 at 3.40 and 1 at 3.61 Å)", "Te2": "1 Cu at 2.63 Å, 2 U at 3.06 Å and 4 Tl (2 at 3.48 and 2 at 3.67 Å)"}, "shortest_distances_of_other_pairs_Å": {"Cu–U": 3.61, "Tl–Cu": 3.81, "Tl–Tl": 3.98}, "lowest_mixture_of_other_formulas": [{"formula": "TlCuUTe3", "space_group": "Cmcm", "share_of_atoms": 0.667, "formation_energy_eV_per_atom": -0.657, "structure_is_from": "Alexandria"}, {"formula": "TlCu2Te2", "space_group": "I4/mmm", "share_of_atoms": 0.159, "formation_energy_eV_per_atom": -0.184, "structure_is_from": "the Materials Project"}, {"formula": "Tl5Te3", "space_group": "I4/mcm", "share_of_atoms": 0.127, "formation_energy_eV_per_atom": -0.338, "structure_is_from": "the Materials Project"}, {"formula": "Cu", "share_of_atoms": 0.048}], "energy_above_that_mixture_meV_per_atom": 7}, "structure": {"cell": {"a": 15.541, "b": 4.267, "c": 8.38, "beta": 109.6}, "sites": [["Tl", "4i", 0.1352, 0, 0.5611], ["Cu", "4i", 0.313, 0, 0.0038], ["U", "2a", 0, 0, 0], ["Te", "4i", 0.2051, 0, 0.1918], ["Te", "4i", 0.4746, 0, 0.2413]], "relaxed_in": "r²SCAN+rVV10", "before_relaxation": {"source": "a calculated one from the Alexandria database", "space_group": "C2/m", "cell": {"a": 15.613, "b": 4.3, "c": 8.519, "beta": 108.96}, "sites": [["Tl", "4i", 0.1358, 0, 0.5681], ["Cu", "4i", 0.3155, 0, 0.0061], ["U", "2a", 0, 0, 0], ["Te", "4i", 0.2027, 0, 0.1882], ["Te", "4i", 0.4765, 0, 0.2391]]}}, "notes_on_the_results": {"notes": ["Through its 7 Te, Tl shares faces with 3 Tl and 1 U, edges with 4 Tl, 3 Cu and 1 U, and corners with 7 Cu and 6 U. Through its 4 Te, Cu shares edges with 3 Tl, 2 Cu and 2 U, and corners with 7 Tl, 2 Cu (Cu–Te–Cu 107°) and 1 U. Through its 6 Te, U shares faces with 2 Tl, edges with 2 Tl, 4 Cu and 2 U, and corners with 12 Tl and 2 Cu.", "The relaxed crystal is itself among the listed phases, one from Alexandria.", "It has no gap, as the valence and conduction bands overlap, by at least 0.49 eV. DFT can miss strong correlation in the 5f bands of uranium, so the real states at the Fermi level may be quite different.", "With spin–orbit coupling it has no gap, as the valence and conduction bands overlap by at least 0.47 eV. Without it there is none, as they overlap by at least 0.49 eV. The two overlaps come from different k-points, so a change in them needn't all be the coupling's."]}, "run_times": {"relaxation_and_ground_state": ["The learned potential PET-OMat, first guess at the structure, which DFT may not use (9 atoms): 8 s on 4 vCPUs (AMD EPYC).", "r²SCAN+rVV10 single point, 2 runs (9 atoms): 23 s (128 k-points, light settings) and 29 s (36 k-points, spin-polarised) on 4 vCPUs (Intel Xeon).", "r²SCAN+rVV10 single point, 10 runs (spin-polarised, light settings): from 15 s (9 atoms, 128 k-points) to 2.5 min (36 atoms, 48 k-points) on 16 vCPUs (Intel Xeon), summing to 9.5 min.", "r²SCAN+rVV10 relaxation, 4 runs (spin-polarised): from 8.0 min (9 atoms, 160 k-points, 10 steps) to 22 min (18 atoms, 200 k-points, 4 steps) on 16 vCPUs (Intel Xeon), summing to 51 min.", "r²SCAN+rVV10 single point with band energies, 3 runs (18 atoms, 200 k-points, spin-polarised): from 2.1 min (bands at 11 k-points) to 4.1 min (bands at 141 k-points) on 16 vCPUs (Intel Xeon), summing to 8.5 min.", "r²SCAN+rVV10 single point with density of states (18 atoms, 40 k-points, 320-point k-mesh for the density of states, spin-polarised): 76 s on 16 vCPUs (Intel Xeon).", "r²SCAN+rVV10+SOC single point with density of states (18 atoms, 40 k-points, 320-point k-mesh for the density of states): 3.0 min on 16 vCPUs (Intel Xeon).", "r²SCAN+rVV10+SOC single point with band energies (18 atoms, 40 k-points, bands at 13 k-points): 96 s on 16 vCPUs (Intel Xeon).", "Together these used 20 vCPU-hours."]}}